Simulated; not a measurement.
{"material": "amorphous SiO₂/largely crystalline HfO₂ with an oxide layer of 50% Lu and 50% Y", "family": "dipole layers between amorphous silica and largely crystalline hafnia", "design": {"dopant": "Lu", "codopant": "Y", "share": 50}, "added_cations_1e14_per_cm2": {"Lu": 3.63, "Y": 3.63}, "method": "Learned potentials made this structure. NEP89 quenched the two films, and PET-MAD relaxed them, and then, with every mass set to 25 u, melted the middle of the stack at 5000 K, held it at 3200 K for 4.5 ps, cooled it to 1400 K in 9 ps and then to 100 K, and relaxed it. r²SCAN at 500 eV (PAW, Γ point, dipole correction) then relaxed it for up to 12 steps, towards 0.12 eV/Å. Atoms tagged 0 stayed where the potentials put them, and those tagged 2 moved as one body. The undoped stacks' and crystalline oxides' values were calculated beforehand in the DFT code, with the same PAW files. A threshold shift is the vacuum step of a blank, which is the same stack with a layer of HfO₂, less this stack's.", "check_against_measurements": "This method missed its check: for six elements, differences between mean shifts were 0.32 V off, where 0.25 was allowed and predicting no change gives 0.44. That supports a large change's direction, and not its size. The other quantities are unchecked. No measured shift was compared for Lu. Measured with Y alone, in other stacks: −0.14 V for 0.1 nm of its oxide, and −0.22 V for 0.7 nm (Zheng et al., IEEE Transactions on Electron Devices, 2022).", "limits": "There is no silicon channel, gate metal or fixed charge, and the layer was put at the interface by hand. The potentials have no explicit long-range electrostatics. PET-MAD's energies favour large dipoles more than r²SCAN's do, so it probably exaggerates differences between layers. The slab's free faces can set its gap. The melt's height is fixed by an assumed volume for each oxide, which the added thickness mostly repeats.", "note": "This is one small glass. Its step scatters from glass to glass by 0.6 to 1.2 V, depending on the layer, so only the mean of many is a prediction. A state's shares are as the DFT code divides it among the atoms, and another division would give other shares.", "zero_of_the_shifts": "The blank only adds HfO₂ to HfO₂, which should shift nothing, yet its vacuum step lies 0.26 ± 0.05 V from that of the stack with no layer, for an unknown cause. So the zero of these shifts is unsure by about that much, and those from the blank were mostly more negative than the measured ones.", "threshold_shift_of_all_cells_V": {"mean": -0.373, "standard_error": 0.077, "cells": 128, "mean_from_the_stack_with_no_layer": -0.108}, "r2SCAN": {"vacuum_step_hafnia_less_silica_eV": -0.411, "slab_gap_eV": 4.159, "highest_filled_state_shares": {"Si": 0.0, "O": 0.94, "Hf": 0.06, "Lu": 0.0, "Y": 0.0}, "lowest_empty_state_shares": {"Si": 0.08, "O": 0.6, "Hf": 0.15, "Lu": 0.14, "Y": 0.04}, "threshold_shift_V": -0.836, "largest_force_left_eV_per_angstrom": 0.098, "dopants": {"Lu": {"effective_coordination_number": 4.74, "oxygen_bond_angstrom": 2.177, "share_of_its_oxygens_on_Si": 0.5, "share_of_its_oxygens_on_Hf": 0.38}, "Y": {"effective_coordination_number": 5.02, "oxygen_bond_angstrom": 2.243, "share_of_its_oxygens_on_Si": 0.4, "share_of_its_oxygens_on_Hf": 0.6}}, "Si_O_Si_bridges": 42, "oxygens_on_one_Si": 12, "O_O_bonds": 0}, "structure_from_the_learned_potentials": {"cell_angstrom": [10.5, 10.5, 29.0], "elements": "Si O O O O O O Si O Si O O Si O Si Si O O O O O O O Si O Si Si Si O Si O O Si O Si O O O Si Si O O O O O O Si Si O O O O O O Si Si O O O O O Si Si O O O O Si O Si O Si Hf O O Hf O O Hf Hf Hf O O Hf O O Hf O O O O O O Hf Hf O O Hf O O O O O O O O Hf O O Hf O O Hf Hf O O Hf O O O O O O Hf O Hf O O O Hf O O O Hf Hf Hf Hf O O O O O Hf Hf O O O O O Lu O Y Y O Lu Lu O O Y O Y O O Lu", "tags": "11101010101011101001100101010110001111101001011000011100110100110100000121111222111222112121221211121112111222122122121122212111121221212121222211111111111111111111", "positions_angstrom": [[0.397, 7.277, 10.786], [3.617, 10.235, 10.967], [2.091, 9.299, 12.906], [4.388, 4.452, 5.976], [4.335, 8.004, 12.09], [7.135, 4.186, 5.908], [2.136, 1.752, 11.73], [8.097, 5.47, 6.284], [7.214, 2.899, 11.908], [2.338, 1.19, 5.72], [6.452, 1.438, 9.7], [5.652, 2.505, 7.353], [5.806, 6.31, 8.956], [9.491, 2.505, 14.574], [2.087, 5.377, 12.386], [0.326, 8.301, 8.345], [4.493, 10.274, 13.433], [5.387, 7.601, 7.953], [7.51, 8.94, 6.887], [6.776, 0.395, 12.072], [3.7, 5.522, 12.571], [2.685, 3.723, 7.688], [7.8, 0.941, 7.477], [0.996, 2.817, 11.057], [9.202, 10.196, 5.331], [6.295, 1.75, 11.27], [0.176, 9.542, 5.663], [4.804, 6.486, 11.824], [9.549, 5.746, 5.583], [3.477, 1.338, 10.888], [8.585, 5.493, 14.003], [5.148, 8.707, 5.691], [6.307, 1.23, 8.125], [0.181, 9.492, 7.277], [3.613, 9.38, 12.346], [6.973, 9.191, 14.003], [9.243, 7.99, 8.764], [4.778, 6.221, 10.209], [8.753, 6.444, 9.053], [5.132, 10.328, 5.948], [1.47, 5.242, 13.858], [1.743, 5.409, 5.748], [5.978, 4.854, 8.19], [1.753, 4.211, 11.34], [0.517, 6.892, 7.555], [3.487, 1.824, 9.362], [6.248, 5.808, 16.59], [0.481, 6.482, 5.981], [0.49, 7.967, 5.195], [2.345, 2.781, 5.262], [3.814, 0.568, 5.402], [10.155, 8.328, 11.76], [9.913, 6.1, 10.196], [10.062, 2.751, 11.672], [2.765, 4.144, 6.118], [6.256, 7.944, 6.623], [7.256, 6.598, 9.651], [1.529, 3.088, 15.341], [8.501, 5.274, 7.859], [4.737, 2.053, 11.604], [6.557, 0.323, 5.285], [7.849, 10.387, 6.216], [6.175, 10.494, 13.603], [1.183, 8.251, 9.681], [1.267, 0.123, 5.09], [1.026, 2.534, 9.448], [5.297, 0.058, 7.573], [2.272, 2.344, 8.433], [1.971, 1.234, 7.304], [5.749, 4.013, 6.799], [7.004, 6.656, 6.004], [0.431, 9.25, 12.879], [9.961, 2.137, 23.474], [4.145, 9.493, 18.54], [9.161, 1.783, 19.159], [0.787, 5.6, 19.738], [9.586, 7.782, 16.541], [3.563, 3.886, 23.901], [2.121, 7.384, 22.379], [4.712, 5.634, 23.467], [3.207, 3.54, 18.686], [9.962, 6.992, 19.206], [4.783, 7.232, 19.596], [9.959, 5.636, 23.483], [5.961, 5.635, 21.882], [6.003, 0.384, 23.848], [0.472, 2.206, 19.839], [1.848, 3.753, 20.287], [8.812, 7.387, 23.91], [1.378, 0.268, 15.814], [8.815, 0.393, 23.909], [1.356, 0.331, 20.152], [8.812, 3.885, 23.904], [4.71, 9.131, 23.473], [0.529, 8.966, 19.779], [0.711, 9.129, 21.898], [7.335, 4.075, 20.232], [8.283, 3.593, 18.508], [3.96, 0.906, 16.175], [0.754, 3.888, 23.847], [7.267, 7.464, 20.103], [3.958, 3.634, 16.909], [9.969, 4.094, 19.578], [3.239, 9.133, 22.085], [1.545, 9.143, 18.025], [7.094, 5.471, 18.042], [5.756, 9.057, 19.725], [8.49, 2.137, 22.085], [0.755, 0.386, 23.848], [7.376, 7.386, 22.376], [9.182, 0.436, 16.682], [3.563, 7.384, 23.9], [9.962, 9.135, 23.485], [6.01, 5.644, 19.867], [8.489, 9.138, 22.098], [3.235, 5.634, 22.084], [0.8, 8.748, 16.097], [0.718, 2.135, 21.892], [7.018, 2.172, 17.704], [7.012, 0.16, 20.151], [0.709, 5.639, 21.896], [3.242, 2.133, 22.091], [6.004, 3.891, 23.848], [7.927, 0.402, 18.299], [3.564, 0.382, 23.904], [10.487, 1.847, 16.31], [1.328, 2.047, 17.994], [9.276, 9.387, 18.934], [4.556, 4.441, 19.653], [7.377, 0.387, 22.381], [1.858, 7.413, 20.202], [8.488, 5.637, 22.095], [6.003, 7.381, 23.844], [8.335, 7.674, 18.136], [7.374, 3.887, 22.376], [2.918, 0.414, 17.801], [4.71, 2.134, 23.48], [6.433, 4.482, 15.68], [5.964, 2.141, 21.897], [2.061, 5.388, 18.206], [0.753, 7.386, 23.857], [5.964, 9.13, 21.891], [2.125, 3.884, 22.375], [2.126, 0.383, 22.377], [7.168, 7.082, 16.237], [1.618, 6.714, 11.636], [3.769, 1.676, 18.976], [6.88, 9.134, 17.995], [10.371, 0.209, 12.812], [8.858, 1.572, 12.862], [6.174, 6.178, 12.571], [3.218, 7.372, 18.047], [6.75, 4.386, 13.494], [9.585, 3.71, 16.882], [5.523, 2.412, 16.103], [3.162, 4.797, 15.385], [2.185, 7.429, 16.018], [10.459, 8.507, 14.236], [2.82, 1.572, 14.42], [4.689, 6.201, 16.697], [8.341, 7.631, 14.501], [4.249, 3.263, 14.358], [6.502, 1.331, 14.444], [10.188, 4.456, 14.883]]}, "structure_after_r2SCAN": {"cell_angstrom": [10.5, 10.5, 29.0], "elements": "Si O O O O O O Si O Si O O Si O Si Si O O O O O O O Si O Si Si Si O Si O O Si O Si O O O Si Si O O O O O O Si Si O O O O O O Si Si O O O O O Si Si O O O O Si O Si O Si Hf O O Hf O O Hf Hf Hf O O Hf O O Hf O O O O O O Hf Hf O O Hf O O O O O O O O Hf O O Hf O O Hf Hf O O Hf O O O O O O Hf O Hf O O O Hf O O O Hf Hf Hf Hf O O O O O Hf Hf O O O O O Lu O Y Y O Lu Lu O O Y O Y O O Lu", "tags": "11101010101011101001100101010110001111101001011000011100110100110100000121111222111222112121221211121112111222122122121122212111121221212121222211111111111111111111", "positions_angstrom": [[0.307, 7.349, 10.875], [3.503, 10.095, 11.008], [2.07, 9.196, 13.068], [4.388, 4.452, 5.976], [4.188, 7.779, 12.112], [7.135, 4.186, 5.908], [2.069, 1.672, 11.675], [8.097, 5.47, 6.284], [7.208, 2.694, 11.945], [2.338, 1.19, 5.72], [6.453, 1.375, 9.698], [5.652, 2.505, 7.353], [5.772, 6.3, 8.963], [9.179, 2.434, 14.574], [1.843, 5.23, 12.453], [0.326, 8.301, 8.345], [4.464, 10.058, 13.429], [5.387, 7.601, 7.953], [7.51, 8.94, 6.887], [6.722, 0.189, 12.03], [3.473, 5.288, 12.444], [2.685, 3.723, 7.688], [7.8, 0.941, 7.477], [0.865, 2.647, 11.018], [9.202, 10.196, 5.331], [6.268, 1.588, 11.28], [0.176, 9.542, 5.663], [4.655, 6.248, 11.831], [9.549, 5.746, 5.583], [3.423, 1.214, 10.895], [8.563, 5.334, 14.123], [5.148, 8.707, 5.691], [6.307, 1.23, 8.125], [0.181, 9.492, 7.277], [3.552, 9.199, 12.368], [6.916, 8.987, 13.972], [9.228, 7.997, 8.725], [4.733, 6.125, 10.193], [8.716, 6.469, 9.059], [5.132, 10.328, 5.948], [1.345, 4.95, 13.953], [1.743, 5.409, 5.748], [5.978, 4.854, 8.19], [1.331, 4.141, 11.397], [0.517, 6.892, 7.555], [3.449, 1.746, 9.374], [5.898, 5.36, 16.618], [0.481, 6.482, 5.981], [0.49, 7.967, 5.195], [2.345, 2.781, 5.262], [3.814, 0.568, 5.402], [10.181, 8.577, 11.747], [9.793, 6.192, 10.29], [9.94, 2.259, 11.534], [2.765, 4.144, 6.118], [6.256, 7.944, 6.623], [7.217, 6.623, 9.638], [1.228, 2.696, 15.455], [8.501, 5.274, 7.859], [4.713, 1.879, 11.6], [6.557, 0.323, 5.285], [7.849, 10.387, 6.216], [6.116, 10.287, 13.562], [1.153, 8.19, 9.707], [1.267, 0.123, 5.09], [0.994, 2.524, 9.394], [5.297, 0.058, 7.573], [2.272, 2.344, 8.433], [1.971, 1.234, 7.304], [5.749, 4.013, 6.799], [7.004, 6.656, 6.004], [0.398, 9.169, 13.097], [9.543, 1.611, 23.56], [3.815, 9.006, 18.596], [8.774, 1.296, 19.288], [0.42, 5.086, 19.818], [9.272, 7.419, 16.624], [3.145, 3.36, 23.987], [1.702, 6.859, 22.465], [4.293, 5.108, 23.553], [2.842, 3.071, 18.724], [9.606, 6.48, 19.254], [4.43, 6.73, 19.63], [9.541, 5.11, 23.569], [5.543, 5.109, 21.968], [5.585, -0.142, 23.934], [0.106, 1.708, 19.93], [1.474, 3.248, 20.36], [8.393, 6.862, 23.995], [1.129, -0.124, 16.029], [8.396, -0.133, 23.995], [0.983, -0.171, 20.266], [8.394, 3.359, 23.99], [4.292, 8.606, 23.559], [0.181, 8.475, 19.875], [0.292, 8.604, 21.983], [6.936, 3.564, 20.307], [7.909, 3.1, 18.619], [3.7, 0.439, 16.235], [0.336, 3.362, 23.933], [6.904, 6.944, 20.145], [3.763, 3.196, 17.016], [9.587, 3.593, 19.695], [2.82, 8.607, 22.171], [1.223, 8.688, 18.159], [6.636, 4.881, 18.065], [5.409, 8.554, 19.787], [8.072, 1.612, 22.171], [0.336, -0.14, 23.933], [6.958, 6.861, 22.462], [8.908, 0.038, 16.743], [3.144, 6.858, 23.986], [9.544, 8.61, 23.57], [5.608, 5.116, 19.938], [8.071, 8.613, 22.184], [2.817, 5.109, 22.17], [0.482, 8.397, 16.24], [0.299, 1.609, 21.978], [6.694, 1.685, 17.719], [6.646, -0.345, 20.215], [0.291, 5.113, 21.981], [2.823, 1.608, 22.176], [5.586, 3.365, 23.934], [7.59, -0.066, 18.373], [3.145, -0.143, 23.99], [10.17, 1.502, 16.387], [0.953, 1.6, 18.079], [8.936, 8.91, 19.01], [4.107, 3.968, 19.808], [6.959, -0.138, 22.467], [1.48, 6.894, 20.287], [8.07, 5.112, 22.18], [5.584, 6.855, 23.929], [7.995, 7.212, 18.247], [6.956, 3.362, 22.461], [2.622, -0.064, 17.845], [4.292, 1.609, 23.566], [6.048, 4.119, 15.571], [5.546, 1.615, 21.983], [1.675, 4.891, 18.26], [0.335, 6.861, 23.943], [5.546, 8.605, 21.976], [1.707, 3.358, 22.461], [1.708, -0.142, 22.462], [6.888, 6.608, 16.334], [1.356, 6.66, 11.864], [3.368, 1.21, 19.059], [6.542, 8.666, 18.06], [10.549, 0.193, 13.394], [8.793, 1.29, 12.929], [5.985, 5.851, 12.613], [2.855, 6.886, 18.114], [6.876, 4.162, 13.54], [9.279, 3.293, 17.024], [5.238, 1.949, 16.062], [2.997, 4.272, 15.398], [1.817, 7.06, 16.121], [10.29, 8.246, 14.278], [2.42, 1.04, 14.489], [4.346, 5.786, 16.693], [8.126, 7.392, 14.685], [3.844, 2.663, 14.41], [6.445, 1.109, 14.41], [10.072, 4.244, 15.138]]}, "run_times": ["melt and quench of 2 cells with the learned potential PET-MAD, 64 runs (164 atoms): 2,047 to 5,212 s each on 4 vCPUs (AMD EPYC, Intel Xeon).", "r²SCAN relaxation, 128 runs (164 atoms): 135 to 1,045 s each on 16 vCPUs (AMD EPYC, Intel Xeon).", "HSE06 single point, 4 runs (164 atoms): 810 to 1,024 s each on 16 vCPUs (Intel Xeon)."]}